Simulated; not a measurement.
{"formula": "CsTlZrF6", "space_group": "P312", "property": "spin–orbit splittings at the band edges", "method": {"name": "r²SCAN with spin–orbit coupling", "program": "dft", "known_error": "In our tests on 11 semiconductors with no atom heavier than tellurium, r²SCAN's split-off energies were typically 5% under the measured ones (in Carrier and Wei, arXiv:cond-mat/0403409), while its gaps are usually too narrow, and its spin splittings have had only one test against measurement (Sakano et al., arXiv:1205.3005)."}, "notes": ["The bands, and so the gap, were made self-consistent with spin–orbit coupling, with no atom moved.", "Coordinates of k are in the reciprocal axes of the conventional cell.", "The remaining notes are on the crystal's structure and ground state.", "The gap of a halide in r²SCAN is typically 25 to 35% too narrow, by our tests.", "With spin–orbit coupling a gap in r²SCAN is usually too narrow, so it needn't be nearer the real one than the gap without."], "values": {"r²SCAN_gap_without_the_coupling_eV": 5.55, "r²SCAN_gap_with_the_coupling_eV": 5.3, "valence_top_at": "H", "conduction_bottom_at": "near k = (0.08, 0, 0.5)", "valence_spin_splitting_meV": 6, "conduction_spin_splitting_meV": 21, "conduction_spin_splitting_coefficient_α_eV_Å": 0.12}, "structure": {"cell": {"a": 6.649, "c": 5.585}, "sites": [["Cs", "1a", 0, 0, 0], ["Tl", "1d", "1/3", "2/3", 0.5], ["Zr", "1f", "2/3", "1/3", 0.5], ["F", "6l", 0.4162, 0.0797, 0.7022]], "relaxed_in": "r²SCAN", "starting_structure": "a calculated one from the Alexandria database"}, "ground_state": {"method": "r²SCAN", "program": "dft", "energy_above_hull_meV_per_atom": 51, "magnetic_order": "none"}, "notes_on_the_results": {"notes": ["Without the coupling, neither edge is a threefold level that lies clear of the other bands, so no split-off energy is given.", "Spins at the valence edge: the band's two branches lie 6.5 meV apart. The edge is a valley away from the k-points at which time reversal makes them meet, so it has no linear coefficient.", "Spins at the conduction edge: the band's two branches lie 21 meV apart. The edge lies 0.091 Å⁻¹ from A, where time reversal makes them meet, and 3.8 meV lower than the band there. Near A they part by 2αk, with a linear coefficient α of 0.12 eV Å across [0 0 1] and next to nothing along it. The spins point towards the point or away from it, in a radial pattern. Their component along any one axis makes up at most 50% of their squared length, with each direction of k weighted by its splitting squared. Rashba's pattern makes up 0% of the spins' squared length, with the same weights."]}, "run_times": {"this_property": ["r²SCAN+SOC single point with band energies (9 atoms, 4×4×4 k-mesh, with a search for the band edges over many further k-points): 17 s on 16 vCPUs (Intel Xeon)."]}}